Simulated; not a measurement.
{"formula": "Ta2CSe2", "space_group": "P-3m1", "property": "band gap", "method": {"name": "HSE06, without phonons or spin–orbit coupling, but for the values that name the coupling", "program": "dft", "known_error": "In our tests HSE06 closed several narrow gaps, of up to 0.3 eV, and an optical one of 0.75 eV. A zero can also be false where the real crystal has a lower symmetry."}, "notes": ["The calculation keeps the crystal's symmetry, so it could miss a gap that needs orbitals or charges to order, or atoms to pair."], "values": {"band_gap_eV": 0.0, "band_gap_with_spin_orbit_eV": 0.0}, "structure": {"cell": {"a": 3.32, "c": 9.048}, "sites": [["Ta", "2d", "1/3", "2/3", 0.1269], ["C", "1a", 0, 0, 0], ["Se", "2d", "1/3", "2/3", 0.6772]], "relaxed_in": "r²SCAN+rVV10", "starting_structure": "a calculated one from the Open Quantum Materials Database"}, "ground_state": {"method": "r²SCAN+rVV10", "program": "dft", "energy_above_hull_meV_per_atom": 0, "band_gap_eV": 0.0, "band_gap_with_spin_orbit_eV": 0.0, "magnetic_order": "none"}, "notes_on_the_results": {"notes": ["When HSE06 is made self-consistent with spin–orbit coupling, there is still no gap."]}, "run_times": {"this_property": ["HSE06 single point with band energies (5 atoms, 192 k-points, bands at 12 k-points): 73 s on 16 vCPUs (AMD EPYC).", "HSE06 single point (5 atoms, 192 k-points): 14 s on 16 vCPUs (AMD EPYC).", "r²SCAN+SOC single point with band energies (5 atoms, 400 k-points, with a search for the band edges over many further k-points): 12 s on 16 vCPUs (AMD EPYC).", "HSE06+SOC single point with band energies (5 atoms, 192 k-points, bands at 4 k-points): 2.9 min on 16 vCPUs (AMD EPYC).", "r²SCAN single point, 2 runs (5 atoms): 9 s (144 k-points) and 11 s (1,125 k-points) on 4 vCPUs (AMD EPYC).", "r²SCAN single point with band energies (5 atoms, 576 k-points, bands at 323 k-points): 15 s on 4 vCPUs (AMD EPYC).", "Together these used 75 vCPU-minutes."]}}